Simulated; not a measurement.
{"what": "The least recoil energy that knocks AlCl₂ off a surface, as in sputtering and in the ion step of plasma atomic layer etching", "surface": "bare Al(111), then modified (added Cl: 9 in the cell, or 10.9 per nm²)", "kick": "It's given to the group AlCl₂, led by its Al, along the outward normal. All its atoms get the same velocity, whereas a real collision usually hits one. Of a recoil of the Al alone, only 28% would be the motion of the group as a whole, so its threshold could be quite different.", "series": "Other records change the material, its ending, the modifier, its coverage, the kicked atoms or the angle.", "method": "Born–Oppenheimer molecular dynamics in plane-wave PAW DFT, with r²SCAN in VASP, a cutoff of 400 eV and no dipole correction. It has a shifted 2×2 mesh, Gaussian smearing of 0.2 eV, whose free energy it follows, and the PAW files Al and Cl.", "search": "The kicked atoms are given one common velocity, and the rest start still, at 0 K. Velocity Verlet moves them on VASP's forces, with no thermostat and a time step that keeps each move under about 0.1 Å. As bonds stretch, the electrons are solved again from spin-polarised starts, and a lower state is taken. A trial near the threshold then goes back to about where that state became the lower. The energy that it still gains is added to the outward motion of the kicked atoms and their ligands. A trial ends once the leading atom has turned back, or has come clear, with whatever it carries, by 2.5 Å more than the covalent radii's sum and at least 4 Å, or by 0.8 Å less once it's over the whole slab and pulled by under 0.2 eV/Å. One that does neither in 1.6 ps or 700 steps, or that nears the slab's next image, counts as not leaving. One that is clear counts as leaving if it has energy to spare. That is its kinetic energy along the normal, less the binding that remains and the numerical drift of the total energy, of which a hot molecule, or one with atoms that weren't kicked, is charged only its rise's share. The binding comes from the slab and the fragment calculated apart, each neutral and as it stands. Kicks are tried until one that takes it off and one that doesn't lie within 6%. That assumes that a stronger kick never does less, which can fail where the atom runs into others or can take them with it. Where that seemed likely, a weaker kick was tried too.", "limits": "This is one site and one direction, and counts only the first flight. What leaves is taken to be neutral, and the electrons stay in their lowest state that was found. Their total spin is free to change, which a real flight may be too quick for, and would then cost more. There are no vibrations, which would spread the threshold, and no spin–orbit coupling, which would lower it for a heavy open-shell atom. It isn't the ion energy at which sputtering begins, since an ion passes on only part of its energy, and that has to be turned outwards.", "check_against_measurements": "Three thresholds in r²SCAN were checked against electron-beam damage. A threshold's largest part is the energy to free an atom, which was checked by 24 elements' cohesive energies, without zero-point or spin–orbit terms. In r²SCAN those are a mean of 0.36 eV (6%) off, and the differences between elements 0.51 eV (25%), of which 94% have the right sign. The three thresholds meet the marks that were set beforehand, but those differences miss theirs, of 20%, so a comparison between elemental solids is rough. Al's own cohesive energy is 3.61 eV, 6.5% over the measured one (Kittel, 2005). Its bonds to other elements weren't checked.", "slab": "Al₆₀Cl₉, over 83 Å². The slab was cut from the bulk crystal, with 5 atomic layers. The lowest 2 are held at the bulk's places. The modified layer is the lowest, in r²SCAN+rVV10 in our DFT code, of those that learned potentials proposed after 9,635 trial structures. A plasma leaves a layer that is less ordered, and often thicker. Its lattice is r²SCAN+rVV10's, from our DFT code. Its free atoms were relaxed in r²SCAN in VASP, to a largest force of 0.04 eV/Å.", "threshold_in_r²SCAN": {"eV": 3.09, "between_eV": [3.055, 3.154], "found": "where the spare energy vanishes, by interpolation", "the_Al_leaves_just_above_it_as": "AlCl₃"}, "doubts": ["Some of these results are doubtful; see the notes after them."], "the_kicked_atoms": {"about": "In r²SCAN, before the kick. Bonds are judged by distance, up to 1.25 times the covalent radii's sum, but none is counted between a compound's cations, and only one for an H on a non-metal. Bader's charges scatter by about 0.1 e between like atoms.", "kicked_mass_Da": 97.9, "depth_of_the_Al_under_the_highest_atom_Å": 1.96, "bonds_to_the_rest_Å": {"Al–Cl": [2.2, 2.22]}, "bonds_within_the_group_Å": {"Al–Cl": [2.08, 2.11]}, "Bader_charges_e": {"the_kicked_Al": 2.37, "the_whole_group": 0.78, "mean_of_the_atoms_that_hold_it": {"Cl": -0.84}}}, "frozen_removal_energy": {"about": "The energy to take the kicked atoms far away with every atom frozen, theirs and the slab's, as single points on the r²SCAN structure. The slab and the free atoms are each neutral, and each the lowest that a few starting spins led to. The other methods start from r²SCAN's electronic states, and only rVV10 has long-range dispersion. Nothing relaxes, so it's more than a desorption energy.", "eV": {"r²SCAN": 3.63, "r²SCAN+rVV10": 3.93, "PBEsol": 3.6, "RPBE": 2.79}, "the_methods": "agree that it costs energy", "spread_eV": 1.14, "spread_%_of_r²SCAN's": 31.5, "moments_in_r²SCAN_μB": {"free AlCl₂": 1, "the slab that is left": 0.0}}, "trials_in_r²SCAN": [{"kick_eV": 2.959, "outcome": "AlCl₃ comes clear, but would fall back", "after_fs": 719, "steps_calculated": 187, "highest_rise_of_the_group's_centre_Å": 3.37, "kinetic_energy_along_the_normal_eV": 0.05, "binding_that_remains_eV": 0.09, "spare_eV": -0.02, "drift_of_the_total_energy_%_of_the_kick": -2.6}, {"kick_eV": 3.055, "outcome": "AlCl₃ comes clear, but would fall back", "after_fs": 718, "steps_calculated": 187, "highest_rise_of_the_group's_centre_Å": 3.49, "kinetic_energy_along_the_normal_eV": 0.07, "binding_that_remains_eV": 0.08, "spare_eV": -0.01, "drift_of_the_total_energy_%_of_the_kick": -1.8}, {"kick_eV": 3.154, "outcome": "AlCl₃ leaves", "after_fs": 717, "steps_calculated": 187, "highest_rise_of_the_group's_centre_Å": 3.66, "kinetic_energy_along_the_normal_eV": 0.08, "binding_that_remains_eV": 0.08, "spare_eV": 0.01, "drift_of_the_total_energy_%_of_the_kick": -1.3}, {"kick_eV": 3.361, "outcome": "AlCl₃ leaves", "after_fs": 583, "steps_calculated": 153, "highest_rise_of_the_group's_centre_Å": 3.66, "kinetic_energy_along_the_normal_eV": 0.11, "binding_that_remains_eV": 0.03, "spare_eV": 0.1, "drift_of_the_total_energy_%_of_the_kick": -1.6}, {"kick_eV": 3.819, "outcome": "AlCl₃ leaves", "after_fs": 547, "steps_calculated": 145, "highest_rise_of_the_group's_centre_Å": 4.07, "kinetic_energy_along_the_normal_eV": 0.28, "binding_that_remains_eV": 0.06, "spare_eV": 0.23, "drift_of_the_total_energy_%_of_the_kick": -0.8}, {"kick_eV": 4.208, "outcome": "AlCl₃ leaves", "after_fs": 477, "steps_calculated": 128, "highest_rise_of_the_group's_centre_Å": 3.98, "kinetic_energy_along_the_normal_eV": 0.42, "binding_that_remains_eV": 0.04, "spare_eV": 0.39, "drift_of_the_total_energy_%_of_the_kick": -1.1}, {"kick_eV": 5.379, "outcome": "AlCl₃ leaves", "after_fs": 214, "steps_calculated": 67, "highest_rise_of_the_group's_centre_Å": 3.6, "kinetic_energy_along_the_normal_eV": 1.47, "binding_that_remains_eV": 0.02, "spare_eV": 1.45, "drift_of_the_total_energy_%_of_the_kick": -0.1}], "the_slowest_flight_that_left": {"about": "In r²SCAN, after the kick of 3.154 eV. The rise, the kinetic energy and the pull are along the normal, for the centre of mass of the kicked atoms with any ligands that hung on them, less any that have broken away. Their moment is that within the PAW spheres, which hold only part of it.", "columns": ["fs", "rise_Å", "kinetic_energy_eV", "the_cell's_potential_energy_eV", "pull_back_eV_per_Å", "moment_μB"], "rows": [[22.43, 0.54, 2.47, 0.54, 2.18, 0.0], [47.59, 1.02, 1.29, 1.07, 2.62, 0.0], [89.82, 1.52, 0.45, 1.39, 0.6, 0.0], [179.43, 2.01, 0.07, 1.65, -0.21, 0.0], [315.78, 2.51, 0.09, 1.99, 0.16, 0.0], [494.98, 3.01, 0.05, 2.2, -0.41, 0.0], [666.4, 3.5, 0.03, 2.03, -0.29, 0.0]], "hardest_pull_eV_per_Å": 2.63, "at_a_rise_of_Å": 0.96, "as_AlCl₃_comes_clear": {"angle_from_the_normal_deg": 29, "kinetic_energy_of_its_sideways_motion_eV": 0.03, "kinetic_energy_of_its_rotation_and_vibration_eV": 0.22, "kinetic_energy_of_the_slab_eV": 0.63, "largest_move_of_an_atom_of_the_slab_Å": 1.31}}, "tests_of_the_method": {"The frozen removal energy in r²SCAN on a shifted 4×4 mesh": {"eV": 3.61, "difference_eV": -0.02, "difference_%": -0.6}, "The frozen removal energy in r²SCAN with harder or semicore PAW files at 600 eV": {"eV": 3.64, "difference_eV": 0.01, "difference_%": 0.4}}, "structure": {"about": "In Å, with atoms counted from 0.", "cell": [[9.77, 0.0, 0.0], [-4.885, 8.461, 0.0], [0.0, 0.0, 28.8]], "symbols": ["Al", "Al", "Al", "Al", "Al", "Al", "Al", "Al", "Al", "Al", "Al", "Al", "Al", "Al", "Al", "Al", "Al", "Al", "Al", "Al", "Al", "Al", "Al", "Al", "Al", "Al", "Al", "Al", "Al", "Al", "Al", "Al", "Al", "Al", "Al", "Al", "Al", "Al", "Al", "Al", "Al", "Al", "Al", "Al", "Al", "Al", "Al", "Al", "Al", "Al", "Cl", "Al", "Al", "Al", "Al", "Al", "Al", "Al", "Al", "Al", "Al", "Cl", "Cl", "Cl", "Cl", "Cl", "Cl", "Cl", "Cl"], "positions": [[-1.628, 2.82, 2.0], [-1.628, 5.64, 2.0], [-4.071, 7.051, 2.0], [0.814, 1.41, 2.0], [0.814, 4.23, 2.0], [3.256, 0.0, 2.0], [3.256, 2.82, 2.0], [3.256, 5.64, 2.0], [0.814, 7.051, 2.0], [5.699, 1.41, 2.0], [5.699, 4.23, 2.0], [8.141, 0.0, 2.0], [-0.814, 1.41, 4.303], [-0.814, 4.23, 4.303], [-3.256, 5.64, 4.303], [1.628, 0.0, 4.303], [1.628, 2.82, 4.303], [-0.814, 7.051, 4.303], [4.071, 1.41, 4.303], [4.071, 4.23, 4.303], [1.628, 5.64, 4.303], [6.513, 0.0, 4.303], [6.513, 2.82, 4.303], [4.071, 7.051, 4.303], [-0.008, -0.027, 6.645], [-0.038, 2.79, 6.667], [-2.469, 4.196, 6.718], [-2.449, 7.021, 6.645], [2.434, 1.424, 6.672], [-0.031, 5.615, 6.649], [-4.098, 7.058, 8.948], [0.803, 1.426, 9.015], [3.241, 0.019, 8.956], [0.831, 4.207, 8.978], [1.618, 2.805, 11.471], [4.877, 0.009, 6.67], [4.869, 2.813, 6.691], [2.439, 4.208, 6.669], [2.441, 7.019, 6.671], [7.302, 1.403, 6.665], [4.883, 5.589, 6.66], [0.811, 7.048, 8.939], [5.679, 1.458, 9.057], [3.275, 2.84, 9.134], [3.283, 5.622, 9.06], [8.159, 0.001, 8.987], [1.565, 5.68, 11.235], [6.516, -0.023, 11.219], [4.067, 1.366, 11.349], [3.126, 7.919, 15.009], [3.814, 7.927, 16.972], [-1.663, 2.796, 9.143], [-1.648, 5.586, 9.037], [-3.22, 5.735, 11.309], [1.634, -0.002, 11.331], [-0.791, 1.331, 11.483], [-0.758, 4.195, 11.373], [-0.795, 7.099, 11.226], [5.684, 4.231, 9.17], [-1.763, 10.374, 14.844], [4.067, 6.976, 11.455], [-0.065, 10.713, 13.426], [-2.335, 4.525, 13.104], [4.23, 6.373, 13.852], [-1.219, 1.362, 14.044], [-1.135, 10.917, 16.745], [1.71, 3.352, 13.989], [2.347, -0.031, 14.544], [1.08, 7.509, 14.672]], "held_atoms": [0, 1, 2, 3, 4, 5, 6, 7, 8, 9, 10, 11, 12, 13, 14, 15, 16, 17, 18, 19, 20, 21, 22, 23], "kicked_atoms": [49, 50, 68], "direction_of_the_kick": [0, 0, 1], "moves_of_over_0.2_Å_by_the_end_of_the_trial_at_3.154_eV": {"Al 32": [-0.14, 0.11, -0.09], "Al 34": [-0.24, 0.13, 0.04], "Al 44": [-0.08, 0.21, 0.08], "Al 46": [-0.16, 0.08, 0.25], "Al 48": [-0.2, 0.02, -0.02], "Al 49": [0.84, 0.03, 4.11], "Cl 50": [1.94, 0.28, 0.99], "Al 51": [-0.13, 0.11, -0.11], "Al 52": [-0.12, 0.17, 0.05], "Al 53": [-0.89, 0.18, -0.03], "Al 54": [-0.28, 0.09, 0.01], "Al 55": [-0.22, 0.21, -0.25], "Al 56": [-0.23, 0.16, -0.04], "Al 59": [-0.14, -0.58, 0.05], "Al 60": [-0.35, 0.48, 1.17], "Cl 61": [-0.31, -0.08, 0.0], "Cl 62": [-0.52, 0.29, -0.25], "Cl 63": [0.01, 0.94, 0.79], "Cl 64": [-1.64, -0.95, 5.11], "Cl 65": [0.19, -0.64, -0.06], "Cl 66": [-0.53, -0.97, 0.42], "Cl 67": [0.5, -0.67, -0.22], "Cl 68": [3.4, -0.97, 5.99]}}, "notes_on_the_results": {"doubts": ["The spare energy rises by only 0.02 eV between the two deciding kicks, so an error of 0.05 eV in it would move the threshold by about 8%."]}, "run_times": ["r²SCAN relaxation in VASP (69 atoms): 2,121 s on 32 vCPUs (Intel Xeon).", "single point in VASP (r²SCAN), 13 runs (65 to 69 atoms): 187 to 594 s each on 32 vCPUs (AMD EPYC, Intel Xeon).", "single points of a free atom or molecule in VASP, in several spin states (r²SCAN), 9 runs (3 to 4 atoms): 42 to 75 s each on 16 vCPUs (AMD EPYC, Intel Xeon).", "a leg of a r²SCAN trajectory in VASP, 10 runs (69 atoms): 649 to 7,788 s each on 32 vCPUs (AMD EPYC, Intel Xeon).", "single points in VASP (r²SCAN, r²SCAN+rVV10, PBEsol, RPBE), 2 runs (66 to 69 atoms): 224 to 248 s each on 32 vCPUs (AMD EPYC).", "single points of a free atom or molecule in VASP, in several spin states (r²SCAN, r²SCAN+rVV10, PBEsol, RPBE) (3 atoms): 62 s on 16 vCPUs (Intel Xeon).", "r²SCAN single point in VASP, with Bader's charges by critic2 (69 atoms): 221 s on 32 vCPUs (AMD EPYC)."]}